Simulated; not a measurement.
{"formula": "PbMgF4", "space_group": "Cmc2_1", "property": "effective masses", "method": {"name": "r²SCAN without spin–orbit coupling or phonons, as the bare bands' conductivity masses, averaged over each edge's carriers at 300 K", "program": "The DFT code and BoltzTraP2 26.3.1"}, "notes": ["A carrier's mass is the harmonic mean over directions.", "The distance to the next band is the least at one k-point, among the states within 0.1 eV of the edge.", "Spin–orbit coupling on its heavy atoms can change the masses markedly.", "Coordinates of k are in the reciprocal axes of the conventional cell.", "The remaining notes are on the crystal's structure and ground state.", "Without spin–orbit coupling, the gap in r²SCAN of a halide of Tl or Pb is typically about 10% too narrow.", "With spin–orbit coupling a gap in r²SCAN is usually too narrow, so it needn't be nearer the real one than the gap without."], "caution": "Some of these results are doubtful; see the notes after them.", "values": {"electron_mass_mₑ": 0.82, "electron_masses_by_direction_mₑ": {"along c": 0.72, "along a": 0.87, "along b": 0.9}, "electron_density_of_states_mass_mₑ": 1.3, "effective_density_of_conduction_states_at_300_K_per_cm3": 3.7e+19, "conduction_bottom_at": "near k = (0, 0.99, 0.38)", "distance_to_the_next_conduction_band_eV": 0.0, "hole_mass_mₑ": 5.8, "hole_masses_by_direction_mₑ": {"along c": 3.7, "along a": 4.5, "along b": 40}, "hole_density_of_states_mass_mₑ": 15, "effective_density_of_valence_states_at_300_K_per_cm3": 1.4e+21, "valence_top_at": "near k = (0.5, 0.5, 0.44)", "distance_to_the_next_valence_band_eV": 0.0}, "structure": {"cell": {"a": 4.011, "b": 14.451, "c": 5.6}, "sites": [["Pb", "4a", 0, 0.1583, 0], ["Mg", "4a", 0, 0.4146, 0.0378], ["F", "4a", 0, 0.0907, 0.5432], ["F", "4a", 0, 0.2981, 0.2381], ["F", "4a", 0, 0.3296, 0.7625], ["F", "4a", 0, 0.4711, 0.3589]], "relaxed_in": "r²SCAN", "starting_structure": "a calculated one, made by putting other elements into a structure from the Materials Project or the Crystallography Open Database and relaxing it with the learned potential PET-OMat"}, "ground_state": {"method": "r²SCAN", "program": "dft", "energy_above_hull_meV_per_atom": 11, "magnetic_order": "none"}, "notes_on_the_results": {"on_the_method": {"known_error": "We have no test on bands as narrow as its holes', whose masses depend strongly on the functional, and whose real carriers often hop as small polarons."}}, "run_times": {"this_property": ["r²SCAN single point with band energies, 2 runs (12 atoms, 60 k-points): 7 s (bands at 2 k-points) and 29 s (bands at 70 k-points) on 4 vCPUs.", "r²SCAN single point with band energies, 5 runs (12 atoms, 60 k-points): from 7 s (bands at 252 k-points) to 17 s (bands at 320 k-points) on 16 vCPUs, summing to 63 s.", "BoltzTraP2, band interpolation and Boltzmann transport (12 atoms, 4 bands, 810 irreducible k-points): 45 s on 4 vCPUs (AMD EPYC).", "Together these used 22 vCPU-minutes."]}}